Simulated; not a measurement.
{"step": "H in the O vacancy + H on a nearby anion → the vacancy + H₂, in a cell of charge +2", "site": "a vacancy of O", "place": "2.3 Å into the amorphous InGaZnO₄ from interface 1, amorphous InGaZnO₄ under amorphous SiO₂", "stack": "amorphous SiO₂ on amorphous InGaZnO₄ (model 2)", "series": ["the reactions of one O vacancy (at O106, a vacancy of O) in a stack of amorphous SiO₂ on amorphous InGaZnO₄ (model 2), by the reagent", "the step H in the O vacancy + H on a nearby anion → the vacancy + H₂, in a cell of charge +2, at the O vacancy of amorphous InGaZnO₄ in a stack of amorphous SiO₂ on amorphous InGaZnO₄ (model 2), by its depth at interface 1, amorphous InGaZnO₄ under amorphous SiO₂"], "model": "The clean cell has 245 atoms and is 11.0 × 11.0 Å in the plane. It repeats 14 Å of amorphous InGaZnO₄ and 13 Å of amorphous SiO₂, with no vacuum. The periodic stack has 14 Å of amorphous InGaZnO₄ and 13 Å of amorphous SiO₂, with two abrupt interfaces and no hydrogen. Both glasses were melted and quenched together, with walls to keep their cations from mixing, on the learned potential NEP89, and then annealed on the learned potential PET-MAD, while a restraint kept the layers from polarising along the normal. This one was chosen from 8 that r²SCAN relaxed, by their energies, gaps, built-in fields and odd coordinations. r²SCAN aged it by keeping whichever of 280 local disturbances lowered it, and relaxed its atoms and its period at a fixed area. It is one model of many possible local structures.", "method": "Plane-wave PAW DFT in our DFT code, with waves that fade out about a cutoff of 510 eV and end at 561, the one k-point (¼, ¼, ¼) and 0.01 eV of Gaussian smearing. A model of springs sketched routes for this step, with its possible partners and the sides from which they meet. A learned potential followed those, and proposed 4 routes. The meta-GGA r²SCAN took a single point at each one's top, and relaxed the ends of each, with all atoms free in a fixed lattice. It ran a climbing-image nudged elastic band of five inner images on 2 of them, and the one with about the lowest top is given, with a preference for the named bonds and for low ends. The screened hybrid HSE06 then relaxed that route's ends and band again. The values in the double range-separated hybrid HISS are single points on HSE06's structures. A charge's periodic images are removed by this study's own solution of Komsa and Pasquarello's model for layered dielectrics. A band edge is the bulk's in the same functional, lined up by the potential in its layer. Every functional's start, top and end were solved with a search for lower electronic states. This is one step at one site of one model, and another mechanism can be lower. The energies have no vibrations, tunnelling or temperature.", "known_errors": "Against 10 measured activation energies of H₂'s reaction with dangling bonds and of the H's loss, with zero-point terms, HSE06 was 0.35 eV off on average (16% of their size). That missed our marks, but beat predicting no change between like cases. The others' mean misses were: HISS 0.36 eV (17%), r²SCAN 0.39 eV (18%). At the Si and Ge of a channel, its barriers counted from H₂ in the gas were on average 0.33 eV too low (21%), and its energies to free an H atom 0.48 eV too high (18%). Some of the measured barriers count from H₂ dissolved in the oxide, which could move that first error by 0.1 eV (6%) either way. Those are all in Si, SiGe, SiC or SiO₂, and no other material's, passivant's or step's energy was checked. In 162 cases drawn at random, a wider search from another seed found a top over 0.1 eV lower in r²SCAN for 11, by up to 1.05 eV (65% of its barrier). In 124 cases, VASP's r²SCAN barrier on the same structures differed by 0.01 eV on average (0.9%).", "notes": ["In HSE06 and r²SCAN the program warned that an end may lie above its minimum, which would make the barrier from it too low.", "In HSE06 and r²SCAN an atom over 5 Å away moves by over 0.4 Å between the ends, so the energies may include a change in the stack itself.", "In HSE06 the path dips at least 0.05 eV under its start on that side of the top, so the barrier from that dip is higher.", "In r²SCAN the path dips at least 0.05 eV under its end on that side of the top, so the barrier from that dip is higher.", "In r²SCAN another route's start, with the reactants placed otherwise, lies 0.30 eV under this one's, so the barrier from there is that much higher.", "The two paths differ in whether In32–O222 and In40–O78 change, so some of the functionals' spread may come from that.", "In HSE06 the top's final energy lies 0.03 eV under an end's, which stands for it.", "In HISS the top's final energy lies 0.15 eV under an end's, which stands for it."], "conventions": "The reaction energy is the end's less the start's. Each is this route's own local minimum, with the reactants or the products side by side, and their lowest form can lie well under it. Atoms keep their numbers in the clean stack, but for added ones and the site's own H, which follow those, and z runs across the layers. Each near atom is given in one periodic image, so a bond may cross the cell's edge. An IAO charge is an atom's charge in our DFT code's intrinsic atomic orbitals. This thin cell's gap is wider than the bulk's, so it can hold a carrier on atoms that it would leave in a thick layer.", "bonds_in_HSE06": {"broken": ["Ga19–H246", "In29–O75", "In32–O222", "In33–H246", "Zn44–O177", "Zn48–O126", "O234–H247"], "formed": ["Ga8–O238", "Ga19–O126", "In29–O98", "In29–O224", "In32–O234", "In34–O82", "Zn48–O63", "Zn48–O107", "H246–H247"]}, "reverse_barrier_eV": {"HSE06": 0.0, "HISS": 0.0, "r²SCAN": 0.01}, "reaction_energy_eV": {"r²SCAN": 0.94}, "agreement_of_the_functionals": {"spread_of_the_barrier": "0.45 eV, or 40% of HSE06's barrier", "all_give_the_reaction_energy_one_sign": true}, "paths": {"HSE06": {"distance_along_it_angstrom": [0.0, 1.62, 3.52, 5.39, 7.28, 8.96, 11.05], "uncorrected_energy_eV": [0.0, -0.05, 1.25, 1.23, 1.14, 1.18, 1.08], "lengths_angstrom": {"Ga8–O238": [2.98, 2.86, 2.31, 2.17, 2.16, 2.16, 2.13], "Ga19–O126": [3.23, 3.36, 3.11, 2.22, 2.02, 2.02, 2.0], "Ga19–H246": [1.7, 1.69, 1.91, 2.42, 2.35, 2.38, 2.39], "In29–O75": [2.25, 2.17, 2.19, 2.26, 2.28, 2.35, 3.65], "In29–O98": [3.8, 3.97, 3.96, 3.83, 3.51, 3.55, 2.41], "In29–O224": [3.41, 3.66, 3.78, 3.9, 4.39, 3.67, 2.34], "In32–O222": [2.18, 2.21, 2.29, 2.34, 2.25, 2.28, 2.61], "In32–O234": [3.26, 3.3, 3.02, 2.74, 2.91, 2.79, 2.33], "In33–H246": [2.04, 2.03, 2.77, 2.54, 2.47, 2.47, 2.51], "In34–O82": [3.58, 3.67, 3.54, 3.24, 3.28, 3.09, 2.45], "Zn44–O177": [2.25, 2.18, 2.17, 2.34, 2.31, 2.41, 2.77], "Zn44–H246": [2.5, 2.74, 2.72, 2.6, 2.44, 2.48, 2.38], "Zn48–O63": [2.52, 2.18, 2.18, 2.15, 2.13, 2.11], "Zn48–O107": [2.83, 2.93, 2.31, 2.14, 2.04, 2.05, 2.01], "Zn48–O126": [1.99, 2.01, 2.04, 2.35, 2.82, 2.82, 2.95], "O234–H247": [1.01, 0.98, 1.54, 2.57, 2.74, 2.71, 3.0], "H246–H247": [2.55, 2.39, 0.84, 0.76, 0.76, 0.76, 0.76]}}, "r²SCAN": {"distance_along_it_angstrom": [0.0, 1.57, 3.46, 5.31, 7.27, 8.91, 10.96], "uncorrected_energy_eV": [0.0, -0.04, 1.07, 0.96, 0.83, 0.88], "lengths_angstrom": {"Ga8–O238": [2.9, 2.71, 2.22, 2.14, 2.13, 2.13], "Ga19–O126": [3.26, 3.36, 3.07, 2.15, 2.01, 2.01, 1.99], "Ga19–H246": [1.68, 1.67, 1.92, 2.43, 2.36, 2.4, 2.4], "In29–O75": [2.25, 2.18, 2.2, 2.24, 2.26, 2.33, 3.59], "In29–O98": [3.87, 4.02, 4.0, 3.88, 3.53, 3.56, 2.48], "In29–O224": [3.48, 3.69, 3.79, 3.89, 4.43, 3.74, 2.38], "In32–O234": [3.23, 3.28, 2.93, 2.59, 2.81, 2.66, 2.43], "In33–H246": [2.05, 2.02, 2.71, 2.49, 2.47, 2.48, 2.52], "In34–O82": [3.61, 3.67, 3.48, 3.16, 3.25, 3.0, 2.41], "In40–O78": [3.13, 3.08, 3.0, 2.76, 2.74, 2.61, 2.49], "Zn44–O177": [2.25, 2.17, 2.18, 2.34, 2.32, 2.42, 2.75], "Zn44–H246": [2.5, 2.82, 2.76, 2.66, 2.45, 2.46, 2.36], "Zn48–O63": [2.59, 2.2, 2.21, 2.16, 2.11, 2.15, 2.12], "Zn48–O107": [2.76, 2.82, 2.22, 2.12, 2.04, 2.05, 2.0], "Zn48–O126": [1.99, 2.01, 2.05, 2.36, 2.81, 2.8, 3.0], "O234–H247": [1.01, 0.98, 1.54, 2.55, 2.73, 2.71, 3.04], "H246–H247": [2.57, 2.44, 0.84, 0.75, 0.76, 0.76, 0.76]}}}, "hydrogen's_vibrations_in_r²SCAN": {"moving_atoms_with_all_others_held": ["H246", "H247"], "harmonic_modes_per_cm": {"start": [734, 857, 1072, 1142, 1516, 2687], "top": [66, 416, 862, 980, 1286, 2811], "end": [282, 350, 492, 666, 909, 4090]}, "note": "The top's unstable mode needs atoms that are held here, so it isn't among these, and the top's zero-point term keeps a mode too many.", "zero_point_energy_to_add_eV": {"barrier": {"H": -0.098, "D": -0.07}, "reverse_barrier": {"H": -0.023, "D": -0.016}, "reaction_energy": {"H": -0.076, "D": -0.053}}}, "rates": {"about": "Estimates as (kT/h) exp(−barrier/kT), with any zero-point term above, and with no entropy or tunnelling. They are for atoms that already lie as at that end, so the supply of a reactant isn't in them. A barrier under 0.15 eV has none, nor has a path with no top between its ends, or an end that is held or that lies over a dip. The isotope ratio is from the harmonic partition functions of the modes above. An error of 0.1 eV is a factor of 18 at 125 °C, and of 6 at 400 °C.", "forward at 125 °C": {"spread_in_decades": 5.7, "rate_over_that_with_D_for_every_moving_H": 1.6}, "forward at 400 °C": {"rate_over_that_with_D_for_every_moving_H": 1.2}}, "electrons_in_HSE06": {"gap of amorphous InGaZnO₄, eV": 2.62, "start": {"iao_charges": {"H246": -0.23, "H247": 0.36, "Ga19": 0.97, "Zn44": 1.52, "In33": 1.21, "O234": -0.84}}, "top": {"iao_charges": {"H246": -0.09, "H247": 0.17, "Ga19": 1.05, "Zn44": 1.54, "In33": 1.29, "O234": -0.94}}, "end": {"iao_charges": {"H246": 0.07, "H247": 0.01, "Ga19": 1.09, "Zn44": 1.52, "In33": 1.26}}}, "ends_in_HSE06": {"start": [{"atom": "H246", "bonds_angstrom": {"Ga19": 1.701, "In33": 2.036}, "bond_angles_degrees": [132.9]}, {"atom": "H247", "bonds_angstrom": {"O234": 1.009}}, {"atom": "Ga19", "bonds_angstrom": {"H246": 1.701, "O202": 1.819, "O107": 1.832, "O127": 1.84}, "bond_angles_degrees": [98.3, 99.7, 107.0, 109.8, 118.2, 123.1]}, {"atom": "Zn44", "bonds_angstrom": {"O224": 1.829, "O186": 1.923, "O234": 2.124, "O177": 2.251}, "bond_angles_degrees": [71.5, 95.1, 101.1, 107.1, 131.4, 159.2]}, {"atom": "In33", "bonds_angstrom": {"H246": 2.036, "O78": 2.114, "O79": 2.116, "O122": 2.118, "O241": 2.199, "O186": 2.255}}, {"atom": "O234", "bonds_angstrom": {"H247": 1.009, "Ga5": 1.929, "Zn44": 2.124, "In29": 2.249}, "bond_angles_degrees": [91.8, 97.1, 97.7, 104.6, 111.9, 151.9]}], "end": [{"atom": "H246", "bonds_angstrom": {"H247": 0.76}}, {"atom": "H247", "bonds_angstrom": {"H246": 0.76}}, {"atom": "Ga19", "bonds_angstrom": {"O107": 1.808, "O202": 1.83, "O127": 1.872, "O126": 2.002}, "bond_angles_degrees": [81.3, 93.8, 103.7, 110.3, 133.4, 137.4]}, {"atom": "Zn44", "bonds_angstrom": {"O224": 1.867, "O186": 1.91, "O234": 1.949}, "bond_angles_degrees": [89.9, 132.6, 137.5]}, {"atom": "In33", "bonds_angstrom": {"O79": 2.063, "O122": 2.066, "O78": 2.161, "O186": 2.29}}, {"atom": "O234", "bonds_angstrom": {"Ga5": 1.873, "Zn44": 1.949, "In32": 2.334}, "bond_angles_degrees": [115.4, 118.6, 120.1]}]}, "near_atoms_in_HSE06_angstrom": {"start": {"H247": [0.3, -1.07, -0.51], "H246": [-0.49, 1.18, 0.41], "O234": [1.15, -1.07, 0.03], "Ga19": [-0.8, 0.96, -1.25], "Zn44": [0.54, -0.48, 1.98], "Ga5": [2.23, -0.86, -1.55], "O107": [-0.75, -0.83, -1.66], "O127": [0.7, 1.53, -2.16], "O224": [-0.86, -1.65, 2.07], "O186": [1.54, 1.15, 2.2], "In32": [-1.65, -2.64, -0.53], "In33": [0.15, 2.78, 1.5], "O126": [-3.09, -1.18, -0.46], "O202": [-2.32, 1.96, -1.37], "O86": [3.08, 0.77, -1.25], "O122": [1.29, 3.49, -0.14], "Ga12": [2.2, 2.55, -1.48], "In29": [1.79, -3.16, 0.56], "O96": [1.67, -1.45, -3.14], "O82": [0.03, -3.77, -0.28], "Ga6": [-3.88, 0.1, 0.47], "O113": [-3.53, 1.84, 1.02], "O75": [3.28, -2.3, -0.9], "O241": [-1.27, 2.36, 3.13], "Si157": [2.65, 0.52, 3.27], "Zn60": [-0.29, -1.08, -3.59], "Ga17": [-2.9, 3.28, -0.06], "O90": [2.26, -2.91, 2.47], "O78": [-1.38, 4.05, 0.79], "O177": [1.6, -0.56, 3.96], "Si154": [-1.14, -2.64, 3.35], "Zn48": [-3.42, -1.39, -2.42], "O89": [-3.52, 0.33, -3.33], "O79": [1.59, 3.94, 2.52], "O98": [-1.09, -4.15, 2.83], "O222": [-2.92, -4.35, -0.03], "O238": [-0.5, -2.71, -4.59], "In34": [-2.36, -5.35, 1.87], "O243": [-0.04, 4.38, 4.46], "O63": [-4.08, -1.94, -4.79], "Ga8": [0.97, -3.1, -7.16]}, "top, those over 0.1 Å from the start": {"H247": [0.0, 0.0, 0.0], "H246": [-0.56, 0.62, 0.1], "O234": [1.04, 0.01], "Ga19": [-0.92, 0.8, -1.76], "Zn44": [0.79, -0.81, 1.98], "Ga5": [2.06, -0.84, -1.52], "O107": [-1.12, -0.86, -2.35], "O127": [0.73, 1.42, -2.25], "O224": [-0.92, -1.49, 2.23], "In32": [-1.49, -2.6, -0.73], "In33": [0.22, 2.79, 1.64], "O126": [-2.96, -1.19, -0.54], "O202": [-2.18, 2.02, -1.43], "O122": [1.29, 3.29, -0.08], "In29": [1.9, -3.19, 0.38], "O96": [1.58, -3.17], "O82": [0.07, -3.8, -0.38], "Ga6": [-3.81, 0.06, 0.4], "O113": [-3.36, 1.78, 0.96], "O75": [3.28, -2.28, -1.05], "Zn60": [-0.38, -1.06, -4.11], "Ga17": [-2.78, 3.27, -0.05], "O90": [2.18, -2.86, 2.37], "O78": [-1.28, 4.05, 0.82], "Zn48": [-3.36, -1.44, -2.53], "O89": [0.45, -3.27], "O79": [1.7, 3.87, 2.61], "O238": [-0.35, -2.84, -4.96], "In34": [-2.3, -5.27, 1.79], "O63": [-3.83, -1.84, -4.62], "Ga8": [0.88, -3.08, -6.9]}, "end, those over 0.1 Å from the start": {"H247": [-0.22, 1.32, 0.31], "H246": [-0.86, 1.04, 0.61], "O234": [0.75, -1.47, -0.2], "Ga19": [-1.24, 0.68, -1.73], "Zn44": [0.73, -0.49, 1.49], "Ga5": [2.02, -1.05, -1.51], "O107": [-1.33, -0.87, -2.65], "O127": [0.48, 1.32, -2.11], "O224": [-0.39, -1.79, 2.23], "In32": [-1.25, -2.36, -0.99], "In33": [0.25, 2.97, 1.76], "O126": [-2.11, -0.46, -0.33], "O202": [-2.4, 2.07, -1.49], "O86": [2.94, 0.63, -1.15], "O122": [1.28, 3.29, 0.0], "Ga12": [2.06, 2.35], "In29": [0.93, -3.48, 1.29], "O96": [1.45, -1.54, -3.17], "O82": [-0.49, -4.06, -0.05], "Ga6": [-3.66, 0.25, 0.35], "O113": [-3.35, 1.99, 1.0], "O75": [3.39, -2.22, -1.1], "O241": [-1.22, 2.48, 3.17], "Zn60": [-0.4, -1.17, -4.3], "Ga17": [-2.78, -0.15], "O90": [2.42, -2.98, 2.5], "O78": [-1.18, 4.19, 0.7], "O177": [1.72, -0.58, 4.07], "Si154": [-0.89, -2.67, 3.49], "Zn48": [-3.25, -1.46, -2.86], "O89": [-3.73, 0.45, -3.36], "O79": [1.84, 3.94, 2.66], "O98": [-0.83, -4.16, 2.8], "O222": [-3.09, -4.06, -0.26], "O238": [-0.4, -2.92, -5.12], "In34": [-2.18, -4.99, 1.45], "O243": [0.11, 4.4, 4.48], "Ga8": [0.77, -3.12, -6.88]}}, "other_routes_in_r²SCAN": ["Its top lies 0.12 eV over the given one's."], "in_a_second_code_eV": {"about": "r²SCAN single points on the same structures, over the start and uncorrected.", "VASP 6.6.1": {"top": 1.05, "end": 0.83}, "our DFT code": {"top": 1.07, "end": 0.88}}, "run_times": ["r²SCAN relaxation in our DFT code (245 atoms): 64 s on 16 vCPUs (AMD EPYC).", "r²SCAN single point with a search for lower states in our DFT code, 4 runs (245 to 246 atoms): 119 to 303 s each on 16 vCPUs (AMD EPYC).", "searches for saddles and their ends with a learned potential, and not DFT (246 atoms): 53 s on one shared H100.", "r²SCAN single point in our DFT code, 4 runs (246 atoms): 68 to 81 s each on 16 vCPUs (AMD EPYC).", "r²SCAN relaxation of a reaction's end in our DFT code, 8 runs (246 atoms): 146 to 798 s each on 16 vCPUs (AMD EPYC).", "r²SCAN elastic band in our DFT code, 2 runs (246 atoms): 1,368 to 3,311 s each on 16 vCPUs (AMD EPYC).", "HSE06 relaxation in our DFT code (245 atoms): 499 s on 16 vCPUs (AMD EPYC).", "HSE06 single point with a search for lower states in our DFT code, 4 runs (245 to 246 atoms): 36 to 49 s each on one H200.", "HSE06 relaxation of a reaction's end in our DFT code, 2 runs (246 atoms): 23 s each on one H200.", "HSE06 elastic band in our DFT code (246 atoms): 178 s on one H200.", "HISS single point with a search for lower states in our DFT code, 4 runs (245 to 246 atoms): 55 to 66 s each on one H200.", "r²SCAN displacements of hydrogen in our DFT code, 3 runs (246 atoms): 410 to 444 s each on 16 vCPUs (AMD EPYC)."]}